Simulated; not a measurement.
{"formula": "Cu2Al2Te3Se", "space_group": "C2", "property": "relaxed structure and formation energy", "method": {"name": "r²SCAN+rVV10", "program": "dft", "known_error": "On compounds with a large volume per atom in our tests, it missed measured formation enthalpies by 0.06 eV per atom and volumes by 1.7% on average."}, "notes": ["A learned potential took the relaxation's first steps, and DFT finished it. No distortion of lower symmetry was looked for, except any that an order of spins or orbitals brings, so the crystal may be unstable against one.", "The values with spin–orbit coupling rest on a further run, with no atom moved. All the others leave it out.", "The hull is built from a list of measured and predicted phases of these elements, in the same method. Most of those were relaxed by a learned potential and then loosely by DFT, which in a few left the potential's cell as it was.", "In our tests the cohesive energies of 22 transition metals missed by 0.4 eV per atom on average, and a compound carries its elements' errors in proportion.", "A label such as Te1 counts that element's sites, in the structure's order.", "The formation energy is relative to fcc Cu, fcc Al, trigonal Te and trigonal Se.", "Our list of phases has no other structure of this formula, so none was compared.", "r²SCAN+rVV10 puts Cu's and Ag's filled d levels too high, so such a compound's gap is typically 0.6 to 1.1 eV too narrow, and can close.", "With spin–orbit coupling a gap in r²SCAN+rVV10 is usually too narrow, so it needn't be nearer the real one than the gap without."], "values": {"formation_energy_eV_per_atom": -0.469, "energy_above_hull_meV_per_atom": 13, "cohesive_energy_eV_per_atom": 3.72, "band_gap_eV": 1.41, "gap_is_direct": true, "least_direct_gap_eV": 1.41, "density_g_per_cm3": 5.23, "volume_Å3_per_atom": 25.53, "magnetic_order": "none", "formation_energy_with_spin_orbit_eV_per_atom": -0.461, "band_gap_with_spin_orbit_eV": 1.31, "least_direct_gap_with_spin_orbit_eV": 1.31, "dimensions_of_bonding": 3, "is_polar": true, "nearest_neighbours_Å": {"Al–Se": 2.43, "Cu–Se": 2.43, "Cu–Te": 2.56}, "neighbours": {"Cu": "1 Se at 2.43 Å and 3 Te (2 at 2.56 and 1 at 2.58 Å) [CuSeTe₃ tetrahedron, angles 106 to 113°]", "Al": "1 Se at 2.43 Å and 3 Te (1 at 2.61, 1 at 2.62 and 1 at 2.63 Å) [AlSeTe₃ tetrahedron, angles 106 to 112°]", "Te1": "2 Cu at 2.58 Å and 2 Al at 2.63 Å", "Te2": "2 Cu at 2.56 Å and 2 Al at 2.61 and 2.62 Å", "Se": "2 Cu at 2.43 Å and 2 Al at 2.43 Å"}, "shortest_distances_of_other_pairs_Å": {"Al–Al": 3.96, "Cu–Al": 3.96, "Cu–Cu": 3.99}, "lowest_mixture_of_other_formulas": [{"formula": "CuAlTe2", "space_group": "I-42d", "share_of_atoms": 0.75, "formation_energy_eV_per_atom": -0.398, "structure_is_from": "the Materials Project"}, {"formula": "CuAlSe2", "space_group": "I-42d", "share_of_atoms": 0.25, "formation_energy_eV_per_atom": -0.737, "structure_is_from": "the Materials Project"}], "energy_above_that_mixture_meV_per_atom": 13}, "structure": {"cell": {"a": 13.075, "b": 5.901, "c": 5.909, "beta": 116.36}, "sites": [["Cu", "4c", 0.1196, 0, 0.8573], ["Al", "4c", 0.1203, 0.4739, 0.3826], ["Te", "2a", 0, 0.7419, 0], ["Te", "4c", 0.2497, 0.7356, 0.7592], ["Se", "2b", 0, 0.2355, 0.5]], "relaxed_in": "r²SCAN+rVV10", "before_relaxation": {"source": "a calculated one from the Open Quantum Materials Database", "space_group": "C2", "cell": {"a": 13.216, "b": 5.973, "c": 5.98, "beta": 116.52}, "sites": [["Cu", "4c", 0.1202, 0, 0.859], ["Al", "4c", 0.1199, 0.475, 0.3831], ["Te", "2a", 0, 0.7429, 0], ["Te", "4c", 0.2499, 0.7378, 0.7586], ["Se", "2b", 0, 0.235, 0.5]]}}, "notes_on_the_results": {"notes": ["No moments survive from a start with parallel spins.", "The band gap is direct, at Γ."]}, "run_times": {"relaxation_and_ground_state": ["The learned potential PET-MAD, first guess at the structure, which DFT may not use (8 atoms): 9 s on 4 vCPUs (Intel Xeon).", "r²SCAN+rVV10 single point, 3 runs (8 atoms): from 16 s (32 k-points) to 46 s (48 k-points, spin-polarised) on 4 vCPUs (AMD EPYC), summing to 99 s.", "r²SCAN+rVV10 relaxation (8 atoms, 48 k-points, 5 steps): 94 s on 4 vCPUs (AMD EPYC).", "r²SCAN+rVV10 single point with band energies (8 atoms, 48 k-points, bands at 106 k-points): 13 s on 16 vCPUs (AMD EPYC).", "r²SCAN+rVV10 single point with band energies (8 atoms, 48 k-points, bands at 20 k-points): 29 s on 4 vCPUs (AMD EPYC).", "r²SCAN+rVV10+SOC single point with band energies, 2 runs (8 atoms, 32 k-points): 15 s (bands at 10 k-points) and 1.8 min (with a search for the band edges over many further k-points) on 16 vCPUs (AMD EPYC).", "Together these used 52 vCPU-minutes."]}}